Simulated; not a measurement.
{"formula": "BaAgSF", "space_group": "P4/nmm", "property": "point defect", "of": {"defect": "interstitial F"}, "method": {"name": "HSE06 supercell at one k-point, with the atoms held where r²SCAN left them after a search in PBEsol, and corrected for its size", "program": "VASP 6.6.1, with our DFT code for the band gap and the permittivities, and pydefect 0.10.1 for the correction", "known_error": "This sort of defect wasn't checked systematically, but donors' levels deeper than 0.1 eV were 0.3 eV from measured ones on average, and anion vacancies' 0.5 eV; it binds localised holes less deeply than our study in r²SCAN, by up to 2 eV in the widest gaps."}, "notes": ["Charges from +1 to −1 were calculated, in a supercell of 48 atoms whose images lie 9.5 Å apart. There, at one mean-value k-point, away from Γ, VASP relaxed nine defect structures with PBEsol, and then, with r²SCAN, the best at each charge that the defect held. A relaxation stops, often at its first step in the second functional, once it is predicted to gain under 4 meV more in the first or 8 meV in the second, and that gain is counted. One that runs out of steps may have up to 50 meV left. The size correction (after Kumagai and Oba) uses a static permittivity of 12.3 to 17.7 by axis.", "Each charge's spin was chosen at a k-point that splits degenerate levels, and in PBEsol unless another came close there, so a higher one may be the true one. Only its likeliest places were calculated, so a lower one may have been missed. Only the nearest neighbours are listed, so longer bonds may be left out.", "The remaining notes are on the crystal's structure and ground state.", "r²SCAN puts Cu's and Ag's filled d levels too high, so such a compound's gap is typically 0.6 to 1.1 eV too narrow, and can close."], "caution": "Some of these results are doubtful; see the notes after them.", "structure": {"origin_choice": 2, "cell": {"a": 4.245, "c": 9.37}, "sites": [["Ag", "2a", 0.75, 0.25, 0], ["Ba", "2c", 0.25, 0.25, 0.3339], ["S", "2c", 0.25, 0.25, 0.8239], ["F", "2b", 0.75, 0.25, 0.5]], "relaxed_in": "r²SCAN", "starting_structure": "a calculated one from the Materials Project"}, "values": {"host_band_gap_eV": 2.52, "stable_charges": [0, -1], "further_charges_may_be_stable": true, "transition_levels": [{"charges": "0/-1", "above_valence_band_eV": 0.56, "below_conduction_band_eV": 1.96}]}, "ground_state": {"method": "r²SCAN", "program": "our DFT code", "energy_above_hull_meV_per_atom": 0, "magnetic_order": "none"}, "notes_on_the_results": {"notes": ["VASP then ran HSE06 on three of the defect's structures and on the perfect cell, with the atoms held. Those are the states that were stable in r²SCAN or might become so, and the hybrid hasn't tested any other charge. The valence-band top is the perfect cell's highest level, moved by r²SCAN's step from its k-point to the true top, and the gap of 2.5 eV is HSE06's by our DFT code.", "As the Fermi level rises through the gap, the defect's charge goes from 0 to −1. (0/−1) lies 0.56 eV above the valence-band top and 1.96 eV below the conduction-band bottom. No positive state was found to be stable in the gap (but no starting structure put a second hole into the first one's distortion).", "Counting from the valence-band top, the study from r²SCAN's energies, in the same gap, has (0/−1) at 0.80 eV. That study's energy at a charge of 0 isn't plain r²SCAN's, whose self-interaction tends to spread a carrier. The trapped hole's energy is taken from its orbital, as calculated in the same structure without that carrier.", "At a charge of −1, it has 4 F at 2.57 to 2.61 Å, 5 Ba at 2.60 to 2.93 Å and 1 S at 2.76 Å, and one S atom has moved 0.8 Å away from it. At a charge of 0, with one unpaired electron and 54% of the atoms' spin on one S, it has 1 S at 2.50 Å, 4 F at 2.66 to 2.71 Å and 5 Ba at 2.81 to 2.98 Å, and one S atom has moved 0.8 Å away from it.", "With self-interaction taken out, the study in r²SCAN traps a hole 0.80 eV from the valence-band top, at a charge of 0. Methods can differ by half an eV or more on such a carrier, even on one structure.", "HSE06 often makes so wide a gap too narrow, by a few tenths of an eV or, in the widest, by over 2 eV, so levels may lie further from one edge or both than is given, and one just inside the true gap may be missed."]}, "run_times": {"this_property": ["Our DFT code, r²SCAN single point (8 atoms, 64 k-points): 4 s on 4 vCPUs (Intel Xeon 6975P-C).", "Our DFT code, HSE06 single point (8 atoms, 64 k-points): 10 s on 16 vCPUs (AMD EPYC).", "Our DFT code, r²SCAN single point with band energies (8 atoms, 147 k-points, bands at 4 k-points): 12 s on 4 vCPUs (Intel Xeon Platinum 8259CL).", "Our DFT code, r²SCAN DFPT Γ-point phonons, permittivity and Born charges with their ground state (8 atoms, 100 k-points, further k-points of its own for the field's response): 27 s on 16 vCPUs (AMD EPYC).", "pydefect, finite-size charge corrections, 18 runs: 2 to 7 s each on 4 vCPUs, summing to 62 s.", "Its runs, timed or not, include those on the perfect crystal, and the semilocal search for the defect's structures."]}}